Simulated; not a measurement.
{"formula": "EuWF6", "space_group": "C2/m", "property": "electric field gradients and quadrupole couplings", "method": {"name": "r²SCAN+U (U = 3 eV on W)", "program": "dft", "known_error": "In our tests on 74 crystals, none a known magnet or with a U, 83 quadrupole couplings lay typically 10% from the measured ones, but small ones can be far off, and in four salts with nearly degenerate d orbitals Fe's Mössbauer splittings were mostly 1.6 to 3 times too large."}, "notes": ["The gradients are for atoms at rest. Vzz is the tensor's principal value of largest size. A site's number counts its element's sites in the structure's order.", "Spin–orbit coupling is left out, which can move the gradients at and beside Eu and W. In our tests it moved some heavy elements' by next to nothing, and Bi's in Bi₂Se₃ by over half.", "We haven't compared a gradient at W with measurement, so the known error doesn't cover it.", "The gradients are those of the magnetic state, whose order, uneven filling of the orbitals or slight distortion can give a site a gradient or an asymmetry that the structure's symmetry forbids. Where it makes a site's atoms differ, the largest is given.", "The remaining notes are on the crystal's structure and ground state.", "r²SCAN can make the volume of a compound of divalent Eu 5% too small.", "The magnetic orders were compared without spin–orbit coupling, which is strong on W, and can change which is lowest.", "r²SCAN+U can choose the wrong magnetic order, or give one to a crystal that really has none.", "With a U, an order of the d orbitals can distort a crystal far more than it really does."], "caution": "Some of these results are doubtful; see the notes after them.", "structure": {"cell": {"a": 10.576, "b": 6.114, "c": 6.11, "beta": 125.19}, "sites": [["Eu", "2a", 0, 0, 0], ["W", "2d", 0, 0.5, 0.5], ["F", "4i", 0.2662, 0, 0.3126], ["F", "8j", 0.0243, 0.2691, 0.7521]], "relaxed_in": "r²SCAN+U (U = 3 eV on W)", "starting_structure": "a calculated one, made by putting other elements into a structure from the Materials Project or the Crystallography Open Database and relaxing it with the learned potential PET-OMat"}, "values": {"sites": {"Eu": {"Vzz_1e21_V_per_m2": null}, "W": {"Vzz_1e21_V_per_m2": -17.2, "asymmetry": 0.12}, "F1": {"Vzz_1e21_V_per_m2": 9.57, "asymmetry": 0.02, "Vzz_axis": "towards a neighbouring W"}, "F2": {"Vzz_1e21_V_per_m2": 8.59, "asymmetry": 0.45, "Vzz_axis": "towards a neighbouring W"}}}, "ground_state": {"method": "r²SCAN+U", "program": "dft", "energy_above_hull_meV_per_atom": 46, "magnetic_order": "antiferromagnetic"}, "notes_on_the_results": {"notes": ["In 10²¹ V/m², Vzz comes out as −4.73 (asymmetry 0.57) at Eu. That isn't given as a value, since the f shell isn't half full, and this calculation can't be relied on for which of its orbitals are filled.", "By Löwdin's projections, F1's p orbital along the axis of Vzz holds 1.79 electrons, and the two across it 1.92 each on average; F2's p orbital along the axis of Vzz holds 1.79 electrons, and the two across it 1.91 each on average. These counts move charge from anions to cations, so they compare only between sites with like neighbours, and to about 0.03 electron. In our tests an imbalance of under 0.2 electron followed the gradient poorly.", "At W, a coarser mesh of k-points may change the gradient by up to a quarter, or by 0.04 × 10²¹ V/m² where it is small.", "The remaining notes are on the crystal's structure and ground state.", "The crystal's relaxation began in space group Fm-3m with 8 atoms in the primitive cell, and didn't keep that symmetry.", "The electrons with a U may settle in several states, and this is the lowest that a search found in this cell.", "r²SCAN puts europium's filled 4f states too high, which often closes a gap. In that functional the crystal's electrons nearly fill whole bands, so the real one may well be a semiconductor."]}, "run_times": {"this_property": ["r²SCAN+U single point with electric field gradients, with its SCF unconverged (16 atoms, 576 k-points, spin-polarised): 8.1 min on 16 vCPUs (Intel Xeon).", "r²SCAN+U single point with electric field gradients (16 atoms, 576 k-points, spin-polarised): 20 min on 32 vCPUs (Intel Xeon).", "r²SCAN+U single point with electric field gradients (16 atoms, 280 k-points, spin-polarised): 15 min on 16 vCPUs (Intel Xeon).", "r²SCAN+U single point (16 atoms, 256 k-points, spin-polarised): 12 min on 16 vCPUs (Intel Xeon).", "Together these used 20 vCPU-hours."]}}